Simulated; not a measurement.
{"formula": "Li2Te", "space_group": "Fm-3m", "property": "formation and cohesive energy", "units": {"formation energy": "eV per atom", "cohesive energy": "eV per atom"}, "notes": ["The measured volume is a single paper's, mostly at room temperature, and other papers' can differ from it by 1 or 2%.", "These energies are for 0 K, without zero-point motion, and without spin–orbit coupling unless their method names it.", "The starting structure is a measured one from the Crystallography Open Database, with 3 atoms in the primitive cell.", "A method without structure_from relaxed the crystal itself. Its time sums all of its runs on this crystal, with any search of magnetic orders. A method with structure_from starts from that ground state, whose runs its time leaves out, and so does one with relaxed_again_from, which then relaxes the crystal by its own method. Runs on elements and free atoms, which many crystals share, are mostly left out too. Machines differ, so like runs' times can differ severalfold. K-points are counted before symmetry."], "calculated": {"learned potentials": [{"method": "MACE-MPA-0 (a learned potential that was trained on PBE), at its own relaxed structure and not DFT's", "program": "UPET 0.3.1; MACE 0.3.16; ASE 3.30", "values": {"formation energy": -1.055}, "vCPU_hours": 0.21, "longest_run": "The learned potentials MACE-MPA-0, PET-MAD, PET-OMat and PET-OMATPES, relaxation in each (16 atoms): 40 s on 4 vCPUs (AMD EPYC)", "time_is_shared_with": ["PET-MAD", "PET-OMATPES", "PET-OMat"]}, {"method": "PET-MAD (a learned potential that was trained on r²SCAN), at its own relaxed structure and not DFT's", "program": "UPET 0.3.1; MACE 0.3.16; ASE 3.30", "values": {"formation energy": -1.206}, "vCPU_hours": 0.21, "longest_run": "The learned potentials MACE-MPA-0, PET-MAD, PET-OMat and PET-OMATPES, relaxation in each (16 atoms): 40 s on 4 vCPUs (AMD EPYC)", "time_is_shared_with": ["PET-OMATPES", "PET-OMat", "MACE-MPA-0"]}, {"method": "PET-OMat (a learned potential that was trained on PBE), at its own relaxed structure and not DFT's", "program": "UPET 0.3.1; MACE 0.3.16; ASE 3.30", "values": {"formation energy": -1.052}, "vCPU_hours": 0.21, "longest_run": "The learned potentials MACE-MPA-0, PET-MAD, PET-OMat and PET-OMATPES, relaxation in each (16 atoms): 40 s on 4 vCPUs (AMD EPYC)", "time_is_shared_with": ["PET-MAD", "PET-OMATPES", "MACE-MPA-0"]}, {"method": "PET-OMATPES (a learned potential that was trained on r²SCAN), at its own relaxed structure and not DFT's", "program": "UPET 0.3.1; MACE 0.3.16; ASE 3.30", "values": {"formation energy": -1.216}, "vCPU_hours": 0.21, "longest_run": "The learned potentials MACE-MPA-0, PET-MAD, PET-OMat and PET-OMATPES, relaxation in each (16 atoms): 40 s on 4 vCPUs (AMD EPYC)", "time_is_shared_with": ["PET-MAD", "PET-OMat", "MACE-MPA-0"]}], "the local density approximation": [{"method": "LDA", "program": "our DFT code", "notes": ["Its PAW files were made for PBE, and in tests two programs' LDA formation energies typically differed by 0.01 eV per atom, and by 0.02 in oxides."], "values": {"formation energy": -1.071}, "volume_above_measured_percent": -7.2, "vCPU_hours": 0.026, "longest_run": "Our DFT code, LDA relaxation (3 atoms, 5×5×5 k-mesh, 5 steps): 5 s on 4 vCPUs (AMD EPYC)"}], "GGAs": [{"method": "AM05", "program": "VASP 6.6.1", "values": {"formation energy": -0.999}, "volume_above_measured_percent": -0.6}, {"method": "BLYP", "program": "our DFT code", "values": {"formation energy": -1.175}, "volume_above_measured_percent": 4.9, "vCPU_hours": 0.023, "longest_run": "Our DFT code, BLYP relaxation (3 atoms, 5×5×5 k-mesh, 6 steps): 6 s on 4 vCPUs (AMD EPYC)"}, {"method": "PBE", "program": "VASP 6.6.1", "values": {"formation energy": -1.043}, "volume_above_measured_percent": 0.9}, {"method": "PBE", "program": "our DFT code", "values": {"formation energy": -1.046}, "volume_above_measured_percent": 0.6, "vCPU_hours": 0.027, "longest_run": "Our DFT code, PBE relaxation (3 atoms, 5×5×5 k-mesh, 4 steps): 5 s on 4 vCPUs (AMD EPYC)"}, {"method": "PBEsol", "program": "our DFT code", "values": {"formation energy": -1.028}, "volume_above_measured_percent": -2.7, "vCPU_hours": 0.028, "longest_run": "Our DFT code, PBEsol relaxation (3 atoms, 5×5×5 k-mesh, 5 steps): 5 s on 4 vCPUs (AMD EPYC)"}, {"method": "PBEsol", "program": "VASP 6.6.1", "values": {"formation energy": -1.024}, "volume_above_measured_percent": -2.1}, {"method": "revPBE", "program": "our DFT code", "values": {"formation energy": -1.042}, "volume_above_measured_percent": 4.4, "vCPU_hours": 0.03, "longest_run": "Our DFT code, revPBE single point (3 atoms, 5×5×5 k-mesh, spin-polarised): 6 s on 4 vCPUs (Intel Xeon)"}, {"method": "RPBE", "program": "our DFT code", "values": {"formation energy": -1.033}, "volume_above_measured_percent": 4.7, "vCPU_hours": 0.029, "longest_run": "Our DFT code, RPBE relaxation (3 atoms, 5×5×5 k-mesh, 6 steps): 6 s on 4 vCPUs (Intel Xeon)"}], "GGAs with dispersion forces": [{"method": "BEEF-vdW", "program": "VASP 6.6.1", "values": {"formation energy": -1.049}, "volume_above_measured_percent": 1.4}, {"method": "optB86b-vdW", "program": "VASP 6.6.1", "values": {"formation energy": -1.058}, "volume_above_measured_percent": -0.6}, {"method": "optB88-vdW", "program": "VASP 6.6.1", "values": {"formation energy": -1.113}, "volume_above_measured_percent": 0.1}, {"method": "PBE+D3", "program": "our DFT code", "values": {"formation energy": -1.055}, "volume_above_measured_percent": -7.0, "vCPU_hours": 0.027, "longest_run": "Our DFT code, PBE+D3 relaxation (3 atoms, 5×5×5 k-mesh, 5 steps): 5 s on 4 vCPUs (AMD EPYC)"}, {"method": "rev-vdW-DF2", "program": "VASP 6.6.1", "values": {"formation energy": -1.06}, "volume_above_measured_percent": -0.6}, {"method": "revPBE+D3", "program": "our DFT code", "values": {"formation energy": -1.058}, "volume_above_measured_percent": -10.2, "vCPU_hours": 0.024, "longest_run": "Our DFT code, revPBE+D3 single point (3 atoms, 5×5×5 k-mesh, spin-polarised): 5 s on 4 vCPUs (Intel Xeon)"}, {"method": "rVV10", "program": "VASP 6.6.1", "values": {"formation energy": -1.051}, "volume_above_measured_percent": 1.5}, {"method": "vdW-DF-cx", "program": "VASP 6.6.1", "values": {"formation energy": -1.033}, "volume_above_measured_percent": 0.2}, {"method": "vdW-DF2", "program": "VASP 6.6.1", "values": {"formation energy": -1.153}, "volume_above_measured_percent": 5.9}, {"method": "vdW-DF3-opt2", "program": "VASP 6.6.1", "values": {"formation energy": -1.058}, "volume_above_measured_percent": -1.5}, {"method": "BEEF-vdW, with its ensemble's spread", "program": "VASP 6.6.1", "relaxed_again_from": "r²SCAN", "uncertainty_of_the_calculation": {"formation energy": 0.11}, "values": {"formation energy": -1.049}}], "meta-GGAs": [{"method": "LAK", "program": "VASP 6.6.1", "values": {"formation energy": -1.1}, "volume_above_measured_percent": 5.2}, {"method": "MS2", "program": "VASP 6.6.1", "values": {"formation energy": -1.093}, "volume_above_measured_percent": -2.1}, {"method": "r²SCAN", "program": "our DFT code", "values": {"formation energy": -1.196, "cohesive energy": 3.0}, "volume_above_measured_percent": 0.4, "vCPU_hours": 0.023, "longest_run": "Our DFT code, r²SCAN relaxation (3 atoms, 5×5×5 k-mesh, 4 steps): 5 s on 4 vCPUs (Intel Xeon Platinum 8488C)"}, {"method": "r²SCAN", "program": "VASP 6.6.1", "values": {"formation energy": -1.196, "cohesive energy": 3.0}, "volume_above_measured_percent": 1.2}, {"method": "r²SCAN", "program": "ABINIT 10.8.3", "values": {"formation energy": -1.195}, "volume_above_measured_percent": 1.0}, {"method": "r²SCAN+D3", "program": "our DFT code", "values": {"formation energy": -1.206}, "volume_above_measured_percent": -2.9, "vCPU_hours": 0.031, "longest_run": "Our DFT code, r²SCAN+D3 single point (3 atoms, 5×5×5 k-mesh, spin-polarised): 5 s on 4 vCPUs (AMD EPYC)"}, {"method": "r²SCAN+D4", "program": "our DFT code", "values": {"formation energy": -1.189}, "volume_above_measured_percent": -0.8, "vCPU_hours": 0.03, "longest_run": "Our DFT code, r²SCAN+D4 single point (3 atoms, 5×5×5 k-mesh, spin-polarised): 5 s on 4 vCPUs (AMD EPYC)"}, {"method": "r²SCAN+rVV10", "program": "our DFT code", "values": {"formation energy": -1.178, "cohesive energy": 3.09}, "volume_above_measured_percent": -1.1, "vCPU_hours": 0.037, "longest_run": "Our DFT code, r²SCAN+rVV10 single point (3 atoms, 5×5×5 k-mesh, spin-polarised): 6 s on 4 vCPUs (Intel Xeon)"}, {"method": "SCAN", "program": "VASP 6.6.1", "values": {"formation energy": -1.158}, "volume_above_measured_percent": 0.6}, {"method": "r²SCAN+rVV10, corrected for spin–orbit coupling", "program": "our DFT code", "structure_from": "r²SCAN+rVV10", "spin_orbit_shift_from": {"formation energy": "r²SCAN+rVV10+SOC in our DFT code", "cohesive energy": "r²SCAN+rVV10+SOC in our DFT code"}, "values": {"formation energy": -1.171}, "vCPU_hours": 0.011, "longest_run": "Our DFT code, r²SCAN+rVV10+SOC single point with band energies (3 atoms, 5×5×5 k-mesh, bands at 9 k-points): 5 s on 4 vCPUs (AMD EPYC)"}, {"method": "r²SCAN, corrected for spin–orbit coupling", "program": "our DFT code", "structure_from": "r²SCAN", "spin_orbit_shift_from": {"formation energy": "r²SCAN+SOC in our DFT code", "cohesive energy": "r²SCAN+SOC in our DFT code"}, "values": {"formation energy": -1.188}, "vCPU_hours": 0.04, "longest_run": "Our DFT code, r²SCAN+SOC single point with band energies (3 atoms, 5×5×5 k-mesh, with a search for the band edges over many further k-points): 8 s on 16 vCPUs (Intel Xeon)"}], "hybrid functionals": [{"method": "B3LYP", "program": "our DFT code", "values": {"formation energy": -1.281}, "volume_above_measured_percent": 2.6, "vCPU_hours": 0.091, "longest_run": "Our DFT code, B3LYP single point with band energies (3 atoms, 5×5×5 k-mesh, bands at 1 k-point): 8 s on 16 vCPUs (Intel Xeon)"}, {"method": "HSE06", "program": "our DFT code", "values": {"formation energy": -1.173}, "volume_above_measured_percent": -1.0, "vCPU_hours": 0.092, "longest_run": "Our DFT code, r²SCAN relaxation (3 atoms, 5×5×5 k-mesh, 4 steps): 5 s on 4 vCPUs (Intel Xeon Platinum 8488C)"}, {"method": "HSE06", "program": "VASP 6.6.1", "values": {"formation energy": -1.17}, "volume_above_measured_percent": -1.4}, {"method": "HSE06+D3", "program": "our DFT code", "values": {"formation energy": -1.199}, "volume_above_measured_percent": -9.7, "vCPU_hours": 0.11, "longest_run": "Our DFT code, HSE06+D3 relaxation (3 atoms, 4×4×4 k-mesh, 6 steps): 8 s on 16 vCPUs (Intel Xeon)"}, {"method": "HSEsol", "program": "our DFT code", "values": {"formation energy": -1.169}, "volume_above_measured_percent": -2.8, "vCPU_hours": 0.11, "longest_run": "Our DFT code, HSEsol relaxation (3 atoms, 4×4×4 k-mesh, 4 steps): 8 s on 16 vCPUs (AMD EPYC)"}, {"method": "PBE0", "program": "our DFT code", "values": {"formation energy": -1.187}, "volume_above_measured_percent": -0.8, "vCPU_hours": 0.12, "longest_run": "Our DFT code, PBE0 relaxation (3 atoms, 4×4×4 k-mesh, 4 steps): 14 s on 16 vCPUs (Intel Xeon)"}, {"method": "r²SCAN0", "program": "our DFT code", "values": {"formation energy": -1.28}, "volume_above_measured_percent": -0.4, "vCPU_hours": 0.14, "longest_run": "Our DFT code, r²SCAN0 relaxation (3 atoms, 4×4×4 k-mesh, 4 steps): 15 s on 16 vCPUs (Intel Xeon)"}, {"method": "r²SCANh", "program": "our DFT code", "values": {"formation energy": -1.232}, "volume_above_measured_percent": 0.4, "vCPU_hours": 0.098, "longest_run": "Our DFT code, r²SCANh relaxation (3 atoms, 4×4×4 k-mesh, 2 steps): 11 s on 16 vCPUs (Intel Xeon)"}, {"method": "HSE06, corrected for spin–orbit coupling", "program": "our DFT code", "structure_from": "HSE06", "spin_orbit_shift_from": {"formation energy": "r²SCAN+SOC in our DFT code"}, "values": {"formation energy": -1.166}, "vCPU_hours": 0.039, "longest_run": "Our DFT code, r²SCAN+SOC single point with band energies (3 atoms, 5×5×5 k-mesh, with a search for the band edges over many further k-points): 6 s on 4 vCPUs (AMD EPYC)"}], "the RPA": [{"method": "RPA", "program": "VASP 6.6.1", "structure_from": "r²SCAN", "uncertainty_of_the_calculation": {"formation energy": 0.03, "cohesive energy": 0.05}, "notes": ["The RPA's orbitals, r²SCAN's and not PBEsol's, were chosen here partly because they matched measured energies and volumes slightly better, in tests that may have included this crystal."], "values": {"formation energy": -1.22, "cohesive energy": 2.91}}], "quantum Monte Carlo and coupled clusters": [{"method": "AFQMC", "program": "Our DFT code; VASP 6.6.1", "structure_from": "r²SCAN", "uncertainty_of_the_calculation": {"cohesive energy": 0.06}, "notes": ["Our DFT code calculated the energy by auxiliary-field quantum Monte Carlo (AFQMC) for the structure that r²SCAN relaxed, in a supercell of 12 atoms at one k-point, with a basis made from PBEsol's orbitals. VASP carried it to the infinite crystal by the random-phase approximation (RPA) on Hartree–Fock orbitals."], "values": {"cohesive energy": 3.12}}, {"method": "diffusion Monte Carlo", "program": "QMCPACK 4.4.0; Quantum ESPRESSO 7.5", "structure_from": "r²SCAN", "uncertainty_of_the_calculation": {"cohesive energy": 0.07}, "notes": ["Spin–orbit coupling, which is left out, lowers the free atoms by about 0.09 eV per atom, by measured or calculated levels, so the cohesive energy of Li₂Te is too high by up to about that much, here and in a functional alike."], "values": {"cohesive energy": 3.11}}]}, "without_a_value": [{"methods": ["revTPSS in VASP"], "why": "Our set-up doesn't run it."}, {"methods": ["r²SCAN-L in VASP"], "why": "Our set-up doesn't run it."}, {"methods": ["OFR2 in VASP"], "why": "Our set-up doesn't run it."}]}